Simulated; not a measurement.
{"formula": "CoP3", "space_group": "Im-3", "property": "point defect", "of": {"defect": "O on P's site"}, "method": {"name": "HSE06 supercell at one k-point, with the atoms held where r²SCAN left them after a search in PBEsol, and corrected for its size", "program": "VASP 6.6.1, with our DFT code for the band gap and the permittivities, our DFT code for the step to the valence-band top, and pydefect 0.10.1 for the correction", "known_error": "Twenty donors' levels were 0.13 eV from measured ones on average, but the eight deeper than 0.1 eV were 0.3 off and the worst 1.2; those tests had no host whose gap r²SCAN closes. Any check of this hybrid's levels against measurement, here or in the notes, used r²SCAN's step from the supercell's highest filled level to the valence-band top. None was repeated with the hybrid's own step, which is used here. That step is calculated in our DFT code, and is taken to be the same in VASP."}, "notes": ["A shallow level's depth isn't the hybrid's own, since the model takes its mass and permittivity from the study in r²SCAN. HSE06 may make the gap of a non-magnetic compound of Co far too wide, as it does pyrite's by over 1 eV, so levels may lie nearer one edge or both than is given."], "caution": "Some of these results are doubtful; see the notes after them.", "structure": {"cell": {"a": 7.69}, "sites": [["Co", "8c", 0.25, 0.25, 0.25], ["P", "24g", 0, 0.1455, 0.3478]], "relaxed_in": "r²SCAN", "starting_structure": "a measured one from the Crystallography Open Database"}, "values": {"host_band_gap_eV": 0.19, "stable_charges": [0, -1], "transition_levels": [{"charges": "0/-1", "above_valence_band_eV": 0.0, "below_conduction_band_eV": 0.19, "kind": "shallow acceptor"}]}, "ground_state": {"method": "r²SCAN", "program": "our DFT code", "energy_above_hull_meV_per_atom": 0, "magnetic_order": "none"}, "notes_on_the_results": {"notes": ["Charges from +1 to −1 were calculated, in a supercell of 64 atoms whose images lie 10.9 Å apart. There, at one mean-value k-point, away from Γ, VASP relaxed twelve defect structures with PBEsol, and then, with r²SCAN, the best at each charge that the defect held. A relaxation stops, often at its first step in the second functional, once it is predicted to gain under 4 meV more in the first or 8 meV in the second, and that gain is counted. One that runs out of steps may have up to 50 meV left. The size correction (after Kumagai and Oba) uses a static permittivity of 16.8, from our DFT code's perturbation theory with r²SCAN. That functional gives this crystal next to no gap, so the permittivity is a rough one, from a coarse k-mesh that avoids the points of high symmetry, and with the response to a field in HSE06.", "VASP then ran HSE06 on two of the defect's structures and on the perfect cell, with the atoms held. Those are the states that were stable in r²SCAN or might become so, and the hybrid hasn't tested any other charge. The valence-band top is the perfect cell's highest level, moved by HSE06's own step from its k-point to the true top, and the gap of 0.2 eV is HSE06's by our DFT code. The step from the perfect cell's highest filled level to the valence-band top is 1.17 eV, by two HSE06 runs in our DFT code on r²SCAN's structures: the perfect supercell at its one k-point, and the crystal's own cell on a k-mesh. Having only one k-point shifts that level, usually downwards through the exact exchange, and counting the step from it cancels that error.", "As the Fermi level rises through the gap, the defect's charge goes from 0 to −1. (0/−1) is shallow: no deeper state of its hole was found, and a hydrogen-like model with a calculated band mass of 0.16 free-electron masses binds it by under 0.01 eV. No positive state was found to be stable in the gap.", "Counting from the valence-band top, the study from r²SCAN's energies, in the same gap, has (0/−1) shallow, under 0.01 eV from the valence-band top by a hydrogen-like model.", "At a charge of −1, it has 1 P at 1.62 Å and 2 Co at 2.21 Å, where P had 2 Co at 2.22 Å and 2 P at 2.24 to 2.34 Å (of which 1 P is now 3.65 Å away), and lies 0.6 Å off the site, and one P atom has moved 0.9 Å away from the defect's site.", "This method can miss carriers that trap themselves on low-spin Co in its oxides, so it may miss one on Co here, and a shallow level may in truth be deep. At a charge of −1 the extra electrons spread widely from each of the search's usual starting structures that settled in PBEsol, whose conduction band lies too low. So four distorted starting structures were relaxed again at a k-point where that band lies 0.24 eV higher. The lowest structure that kept those electrons localised was relaxed in r²SCAN at the usual k-point, and kept them there too.", "With so narrow a gap in r²SCAN the bands are far from parabolic, so the band mass is rough, and so is a shallow level's depth. Only the nearest neighbours are listed, so longer bonds may be left out.", "The remaining notes are on the crystal's structure and ground state.", "The ground state's bands, in r²SCAN, touch or overlap only slightly, and that functional can close a real gap."]}, "run_times": {"this_property": ["Our DFT code, r²SCAN single point (16 atoms, 4×4×4 k-mesh): 7 s on 4 vCPUs (AMD EPYC).", "Our DFT code, HSE06 single point with band energies, 2 runs (16 atoms, 4×4×4 k-mesh): 35 s (bands at 1 k-point) and 47 s (bands at 2 k-points) on 16 vCPUs (AMD EPYC).", "Our DFT code, r²SCAN single point with band energies (16 atoms, 5×5×5 k-mesh, bands at 4 k-points): 6 s on 4 vCPUs (AMD EPYC).", "Our DFT code, r²SCAN DFPT permittivity and Born charges with their ground state (16 atoms, 32 k-points): 5.9 min on 4 vCPUs (AMD EPYC).", "Our DFT code, HSE06 DFPT permittivity and Born charges with their ground state (16 atoms, 32 k-points): 19 min on 16 vCPUs (AMD EPYC).", "Our DFT code, r²SCAN DFPT Γ-point phonons with their ground state (16 atoms, 32 k-points): 17 min on 16 vCPUs (AMD EPYC).", "pydefect, finite-size charge corrections, 14 runs: 2 to 3 s each on 4 vCPUs, summing to 32 s.", "Our DFT code, HSE06 single point of the perfect supercell for the step to the valence-band top (64 atoms, 1 k-point): 19 s on 16 vCPUs (Intel Xeon).", "Our DFT code, HSE06 single point with band edges for the step to the valence-band top (16 atoms, 125 k-points): 80 s on 16 vCPUs (Intel Xeon).", "Its runs, timed or not, include those on the perfect crystal, and the semilocal search for the defect's structures."]}}